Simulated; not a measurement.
{"formula": "Ba9Ta2(N3)N9", "space_group": "P-1", "property": "spin–orbit splittings at the band edges", "method": {"name": "r²SCAN with spin–orbit coupling", "program": "dft", "known_error": "In our tests on 11 semiconductors with no atom heavier than tellurium, r²SCAN's split-off energies were typically 5% under the measured ones (in Carrier and Wei, arXiv:cond-mat/0403409), while its gaps are usually too narrow, and its spin splittings have had only one test against measurement (Sakano et al., arXiv:1205.3005)."}, "notes": ["The bands, and so the gap, were made self-consistent with spin–orbit coupling, with no atom moved.", "The crystal has an inversion, which with time reversal keeps every level twofold, so no band's spins are split.", "Coordinates of k are in the reciprocal axes of the conventional cell.", "The remaining notes are on the crystal's structure and ground state.", "r²SCAN makes azides too stable beside N₂. So an azide can seem stable though the real one would release energy by giving off N₂.", "The gap in r²SCAN is typically 20 to 30% too narrow, by our tests."], "values": {"r²SCAN_gap_without_the_coupling_eV": 1.53, "r²SCAN_gap_with_the_coupling_eV": 1.52, "valence_top_at": "near k = (0.13, 0.21, 0.46)", "conduction_bottom_at": "near k = (0.04, 0.42, 0.29)", "valence_spin_splitting_meV": 0, "valence_spin_splitting_coefficient_α_eV_Å": 0, "conduction_spin_splitting_meV": 0, "conduction_spin_splitting_coefficient_α_eV_Å": 0}, "structure": {"cell": {"a": 8.075, "b": 9.689, "c": 12.735, "alpha": 76.99, "beta": 85.94, "gamma": 88.34}, "sites": [["Ba", "2i", 0.0118, 0.1652, 0.0863], ["Ba", "2i", 0.031, 0.8775, 0.3741], ["Ba", "2i", 0.0438, 0.5752, 0.2358], ["Ba", "2i", 0.2329, 0.8007, 0.6499], ["Ba", "2i", 0.2446, 0.4813, 0.4991], ["Ba", "2i", 0.3274, 0.9105, 0.1209], ["Ba", "2i", 0.4765, 0.2449, 0.1249], ["Ba", "2i", 0.4878, 0.4374, 0.7653], ["Ba", "2i", 0.4916, 0.1196, 0.6097], ["Ta", "2i", 0.2285, 0.1389, 0.84], ["Ta", "2i", 0.2375, 0.197, 0.3783], ["N", "2i", 0.0056, 0.8635, 0.116], ["N", "2i", 0.0491, 0.3227, 0.4084], ["N", "2i", 0.1787, 0.5739, 0.8868], ["N", "2i", 0.2281, 0.1216, 0.2469], ["N", "2i", 0.2319, 0.5524, 0.9728], ["N", "2i", 0.2368, 0.0305, 0.497], ["N", "2i", 0.2521, 0.2936, 0.7111], ["N", "2i", 0.2856, 0.69, 0.324], ["N", "2i", 0.2901, 0.535, 0.0572], ["N", "2i", 0.2927, 0.9559, 0.8038], ["N", "2i", 0.3569, 0.177, 0.9555], ["N", "2i", 0.4447, 0.2985, 0.378]], "relaxed_in": "r²SCAN", "starting_structure": "a calculated one from the Alexandria database"}, "ground_state": {"method": "r²SCAN", "program": "dft", "energy_above_hull_meV_per_atom": 44, "magnetic_order": "none"}, "notes_on_the_results": {"notes": ["Without the coupling, neither edge is a threefold level that lies clear of the other bands, so no split-off energy is given."]}, "run_times": {"this_property": ["r²SCAN+SOC single point with band energies (46 atoms, 12 k-points, with a search for the band edges over many further k-points): 51 s on 16 vCPUs (AMD EPYC)."]}}